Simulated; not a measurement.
{"formula": "BiCuW2O8", "space_group": "P-1", "property": "point defect", "of": {"defect": "interstitial H"}, "method": {"name": "HSE06 supercell at one k-point, with the atoms held where r²SCAN left them after a search in PBEsol, and corrected for its size", "program": "VASP 6.6.1, with our DFT code for the band gap and the permittivities, and pydefect 0.10.1 for the correction"}, "notes": ["Charges from +1 to −1 were calculated, in a supercell of 60 atoms whose images lie 9.5 Å apart. There, at one mean-value k-point, away from Γ, VASP relaxed twelve defect structures with PBEsol, and then, with r²SCAN, the best at each charge that the defect held. A relaxation stops, often at its first step in the second functional, once it is predicted to gain under 4 meV more in the first or 8 meV in the second, and that gain is counted. One that runs out of steps may have up to 50 meV left. The size correction (after Kumagai and Oba) uses a static permittivity of 20 to 78 by axis.", "Only its likeliest places were calculated, so a lower one may have been missed. Only the nearest neighbours are listed, so longer bonds may be left out.", "The remaining notes are on the crystal's structure and ground state.", "A measured crystal that otherwise matches it is reported with a distortion to a lower symmetry, which the calculated one lacks.", "r²SCAN binds monovalent Cu in oxides too weakly against divalent Cu and the metal, by about 0.1 eV for each Cu atom in our test against measurement. So it makes Cu₂O unstable against CuO and Cu, though the real one is stable.", "r²SCAN puts Cu's and Ag's filled d levels too high, so such a compound's gap is typically 0.8 to 1.5 eV too narrow, and can close.", "With spin–orbit coupling a gap in r²SCAN is usually too narrow, so it needn't be nearer the real one than the gap without."], "values": {"host_band_gap_eV": 2.35, "stable_charges": [1, 0, -1], "transition_levels": [{"charges": "+1/0", "above_valence_band_eV": 1.53, "below_conduction_band_eV": 0.82}, {"charges": "0/-1", "above_valence_band_eV": 2.13, "below_conduction_band_eV": 0.21}]}, "structure": {"cell": {"a": 5.01, "b": 6.052, "c": 6.161, "alpha": 109.45, "beta": 92.08, "gamma": 112.49}, "sites": [["Bi", "1a", 0, 0, 0], ["Cu", "1f", 0.5, 0, 0.5], ["W", "2i", 0.2443, 0.4767, 0.6667], ["O", "2i", 0.003, 0.254, 0.7759], ["O", "2i", 0.032, 0.6899, 0.6623], ["O", "2i", 0.4608, 0.2968, 0.5227], ["O", "2i", 0.4965, 0.7255, 0.9244]], "relaxed_in": "r²SCAN", "starting_structure": "a measured one from the Crystallography Open Database"}, "ground_state": {"method": "r²SCAN", "program": "our DFT code", "energy_above_hull_meV_per_atom": 28, "magnetic_order": "none"}, "notes_on_the_results": {"notes": ["VASP then ran HSE06 on four of the defect's structures and on the perfect cell, with the atoms held. Those are the states that were stable in r²SCAN or might become so, and the hybrid hasn't tested any other charge. The valence-band top is the perfect cell's highest level, moved by r²SCAN's step from its k-point to the true top, and the gap of 2.3 eV is HSE06's by our DFT code. These values leave out spin–orbit coupling, which narrows the ground state's gap by 0.41 eV.", "As the Fermi level rises through the gap, the defect's charge goes from +1 to 0, then −1. (+1/0) lies 1.53 eV above the valence-band top and 0.82 eV below the conduction-band bottom. (0/−1) lies 2.13 eV above the valence-band top and 0.21 eV below the conduction-band bottom.", "Counting from the valence-band top, the study from r²SCAN's energies, in the same gap, has (+1/0) at 1.68 eV; (0/−1) at 1.84 eV. That study's energy at a charge of 0 isn't plain r²SCAN's, whose self-interaction tends to spread a carrier. The trapped electron's energy is taken from its orbital, as calculated in the same structure without that carrier.", "At a charge of +1, it has 1 O at 0.99 Å. At a charge of 0, with one unpaired electron and 78% of the atoms' spin on one W, it has 1 O at 0.98 Å. At a charge of −1, it has 1 Cu at 1.62 Å and 1 Bi at 1.94 Å, and 2 O atoms have moved 0.6 to 0.8 Å away from it.", "With self-interaction taken out, the study in r²SCAN traps an electron 0.67 eV from the conduction-band bottom, at a charge of 0. Methods can differ by half an eV or more on such a carrier, even on one structure.", "The remaining notes are on the crystal's structure and ground state.", "The crystal's relaxation began in space group P1 with 12 atoms in the primitive cell, and ended within 0.03 Å of the higher symmetry of space group P-1."], "on_the_method": {"known_error": "This sort of defect wasn't checked systematically, but donors' levels deeper than 0.1 eV were 0.3 eV from measured ones on average, and anion vacancies' 0.5 eV."}}, "run_times": {"this_property": ["Our DFT code, r²SCAN single point (12 atoms, 64 k-points): 11 s on 4 vCPUs (AMD EPYC).", "Our DFT code, r²SCAN single point (12 atoms, 240 k-points): 10 s on 16 vCPUs (AMD EPYC).", "Our DFT code, HSE06 single point with band energies (12 atoms, 120 k-points, bands at 5 k-points): 4.8 min on 16 vCPUs (AMD EPYC).", "Our DFT code, r²SCAN single point with band energies (12 atoms, 120 k-points, bands at 4 k-points): 25 s on 4 vCPUs (AMD EPYC).", "Our DFT code, r²SCAN DFPT Γ-point phonons, permittivity and Born charges with their ground state (12 atoms, 150 k-points, further k-points of its own for the field's response): 81 s on 16 vCPUs (AMD EPYC).", "pydefect, finite-size charge corrections, 19 runs: 2 to 4 s each on 4 vCPUs, summing to 48 s.", "Its runs, timed or not, include those on the perfect crystal, and the semilocal search for the defect's structures."]}}